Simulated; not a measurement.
{"title": "AsH₃(g) → AsH₂* + H*, at two bonded surface atoms (bare Si and bare Si) on otherwise H-covered Si(110)", "sort": "dissociative adsorption", "process": "epitaxy on Si from the vapour, or its doping, pretreatment or contamination", "equation": "AsH₃(g) → AsH₂* + H*", "surface": "H-covered Si(110): unreconstructed. Each dangling bond bears H, except at the reacting site. The site is two bonded surface atoms (Si and Si), which are bare. What it costs to uncover a site isn't counted. In the equation, * marks a group on the surface.", "molecules": ["arsine"], "series": [{"series": "dissociative adsorption, as the reaction changes (crystal: Si; face: (110); cover of the other sites: H; at two bonded surface atoms (bare Si and bare Si))", "what_changes": "the reaction", "here": "AsH₃(g) → AsH₂* + H*"}, {"series": "dissociative adsorption, as the face changes (reaction: AsH₃(g) → AsH₂* + H*; crystal: Si; cover of the other sites: H)", "what_changes": "the face", "here": "(110), at two bonded surface atoms (bare Si and bare Si)"}, {"series": "dissociative adsorption, as the crystal changes (reaction: AsH₃(g) → AsH₂* + H*; face: (110); cover of the other sites: H; site: two bonded surface atoms)", "what_changes": "the crystal", "here": "Si, at two bonded surface atoms (bare Si and bare Si)"}, {"series": "dissociative adsorption, as the site changes (reaction: AsH₃(g) → AsH₂* + H*; crystal: Si; face: (110); cover of the other sites: H)", "what_changes": "the site", "here": "at two bonded surface atoms (bare Si and bare Si)"}, {"series": "dissociative adsorption, as the site's atoms change (reaction: AsH₃(g) → AsH₂* + H*; crystal: Si; face: (110); cover of the other sites: H; site: two bonded surface atoms)", "what_changes": "the site's atoms", "here": "at two bonded surface atoms (bare Si and bare Si)"}], "method": {"slab": "The slab has 5 atomic layers, and was built at the bulk's r²SCAN+rVV10 lattice constants. Its lowest layer is held, as is the underside's ending of H. The top's reconstruction and cover were chosen, and weren't tested against others. For this record DFT relaxed all but the 24 held atoms of the slab's 82 (Si₆₀H₂₂), in a periodic cell of 11.53 by 10.87 Å at 90° (1.25 nm²) that is 25 Å high.", "dft": "Plane-wave PAW DFT in our DFT code, with a cutoff of 510 eV (around which the plane waves fade out), a 2×2 mesh of k-points shifted from Γ by 0.5 and 0.5 of a step, Gaussian smearing of 0.02 eV and a dipole correction. Each gas is one molecule in a box, at the same cutoff. Structures were converged on r²SCAN+rVV10's own forces, to 0.03 eV/Å unless a doubt says otherwise, by our optimiser, in which a learned potential only chooses the next point. Each energy is then a single point with a search for lower electronic states, magnetic ones included. The values in HSE06-D3(BJ), rev-vdW-DF2 and RPBE are such single points on r²SCAN+rVV10's structures, and not those methods' own minima or saddles. RPBE has no dispersion term, so can put a state that dispersion binds, as it does a large adsorbed molecule, far too high.", "search": "Paths were searched with the potential PET-MAD (PET-MAD-S 1.6, learned from r²SCAN without spin), with D3(BJ) added. From 2 choices of reacting atoms it relaxed 112 poses with the bonds half made, tried to climb from 16 of them to saddles, and drove the bonds from 10 other starts, and found 23 paths, repeats included. 4 of the lowest paths were then tried in DFT. The record gives one that runs downhill from the gas if there is one, and otherwise the lowest, preferring those without side reactions. Each saddle has a negative curvature in DFT, and was followed down on both sides. A lower path, or another reaction altogether, may exist. Any barrier between the gas and the path's start wasn't searched for in DFT.", "clusters": "A value “on a cluster” is the slab's in HSE06-D3(BJ), plus the named method's less HSE06-D3(BJ)'s on H15AsSi6, which is cut from each structure around the reacting atoms, with H on its 10 cut bonds. A gas is its own cluster. Those runs are our DFT code's, all-electron and scalar-relativistic, with the functionals in x2c-TZVPPall with added diffuse functions, and with no counterpoise correction. CCSD(T) is on restricted Hartree–Fock orbitals, with a frozen core and frozen natural orbitals, in x2c-TZVPPall, and MP2 adds the step to x2c-QZVPPall with diffuse functions, without extrapolating. Whatever the cluster leaves out, such as most of a molecule's binding by dispersion, stays the hybrid's. As a test of the cut, the change from r²SCAN+rVV10 to HSE06-D3(BJ) in the barrier differs by 0.01 eV between cluster and slab, or 2% of that value.", "zero_point_terms": "They are harmonic, from the vibrations of 12 atoms at and around the reacting bonds, with all the others held. Each is for r²SCAN+rVV10's own states, and needn't suit a method whose value is between others.", "warnings": "The optimiser's points go through the program's interface for dynamics, which can warn of a trajectory's energy whenever the search jumps to an unrelated structure. A real change of electronic state at a given structure shows against its single point, and is then listed as a doubt."}, "known_errors": ["This sort of step missed our check against measurements. Against 3 measured activation energies of hydrides' and HCl's sticking on Si(001) and Ge(001), with zero-point terms added and the lowest of our mechanisms for each, r²SCAN+rVV10 was off by 0.33 eV on average (98% of their mean size), and too low in each. On the same structures the error was 0.26 eV (77%) in HSE06-D3(BJ), 0.21 eV (62%) in rev-vdW-DF2, 0.19 eV (57%) in RPBE. An apparent activation energy of sticking is only a rough measure of the saddle's energy from the gas.", "In 94 random steps of this kind, a second search with two to four times the tries found a path more than 0.1 eV lower, or one with no barrier, in 6, where barriers averaged 1.0 eV. Six slower ones hadn't ended, and neither search can find a mechanism that wasn't among its routes.", "On our structures, mostly of non-metals, VASP's single points repeated 133 of r²SCAN+rVV10's barriers to 0.008 eV on average (1% of their mean size), and 159 reaction energies to 0.012 eV (1%). A finer k-mesh moved such values by under 0.01 eV on average (under 1%), and by 0.17 eV at most.", "Energies are electronic ones, extrapolated to no smearing, with no zero-point, thermal or entropy terms and no spin–orbit coupling. They hold for this slab and coverage, and the slab's size wasn't varied for this case."], "reacting_bonds": {"site_and_mechanism": "AsH₂ goes to a surface Si atom and H to the other", "bonds_to_form": ["As83–Si5", "H84–Si2"], "bonds_to_break": ["As83–H84"]}, "outcome": "One saddle was found on the path.", "values": [{"quantity": "barrier", "definition": "The energy of the saddle less that of the adsorbed complex. The path itself starts 0.03 eV above the latter, and no barrier between those two was calculated.", "eV": {"r²SCAN+rVV10": 0.48, "CCSD(T) on a cluster": 0.64, "HSE06-D3(BJ)": 0.52, "rev-vdW-DF2": 0.46, "RPBE": 0.44, "ωB97M-V on a cluster": 0.72}, "agreement": "The slab's 3 methods with dispersion span 0.06 eV, or 12% of r²SCAN+rVV10's value.", "zero_point_term_to_add_eV": {"r²SCAN+rVV10": -0.1}}, {"quantity": "saddle's energy from the gas", "definition": "The energy of the saddle less that of the reactants apart. It's negative where the saddle lies below the gas's level.", "eV": {"r²SCAN+rVV10": -0.35, "CCSD(T) on a cluster": -0.2, "HSE06-D3(BJ)": -0.49, "rev-vdW-DF2": -0.23, "RPBE": 0.25, "ωB97M-V on a cluster": -0.16}, "agreement": "The slab's 3 methods with dispersion agree on the sign, and span 0.26 eV, or 74% of r²SCAN+rVV10's value. RPBE, without dispersion, has the opposite sign to r²SCAN+rVV10.", "zero_point_term_to_add_eV": {"r²SCAN+rVV10": -0.02}}, {"quantity": "reverse barrier", "definition": "The energy of the saddle less that of the path's end.", "eV": {"r²SCAN+rVV10": 2.22, "CCSD(T) on a cluster": 2.42, "HSE06-D3(BJ)": 2.18, "rev-vdW-DF2": 2.09, "RPBE": 2.08, "ωB97M-V on a cluster": 2.46}, "agreement": "The slab's 3 methods with dispersion span 0.13 eV, or 6% of r²SCAN+rVV10's value.", "zero_point_term_to_add_eV": {"r²SCAN+rVV10": -0.09}}, {"quantity": "adsorption energy", "definition": "The energy of the adsorbed complex less that of the reactants apart. It's negative where the gas binds. In that state Si5–As83 formed already, though none of the step's bonds has parted. Only places near the reacting sites were searched.", "eV": {"r²SCAN+rVV10": -0.83, "CCSD(T) on a cluster": -0.83, "HSE06-D3(BJ)": -1.01, "rev-vdW-DF2": -0.68, "RPBE": -0.19, "ωB97M-V on a cluster": -0.88}, "agreement": "The slab's 3 methods with dispersion agree on the sign, and span 0.33 eV, or 40% of r²SCAN+rVV10's value. RPBE, without dispersion, has the same sign as r²SCAN+rVV10.", "zero_point_term_to_add_eV": {"r²SCAN+rVV10": 0.08}}, {"quantity": "reaction energy", "definition": "The energy of the path's end less that of the reactants apart. It's negative where the step releases energy. The product is the minimum in which this path ends, and may not be the lowest.", "eV": {"r²SCAN+rVV10": -2.57, "CCSD(T) on a cluster": -2.62, "HSE06-D3(BJ)": -2.66, "rev-vdW-DF2": -2.32, "RPBE": -1.83, "ωB97M-V on a cluster": -2.62}, "agreement": "The slab's 3 methods with dispersion agree on the sign, and span 0.34 eV, or 13% of r²SCAN+rVV10's value. RPBE, without dispersion, has the same sign as r²SCAN+rVV10.", "zero_point_term_to_add_eV": {"r²SCAN+rVV10": 0.07}}, {"quantity": "reaction energy to the lowest product found", "definition": "The same equation's energy, to the lowest product of a separate search over sites and conformers, which a learned potential proposed and DFT relaxed. No path to that product was calculated. This case's series take this value. Its route or site, before it relaxed: AsH₂ goes to a surface Si atom and H to the other. In it Si2 is bonded to H84, Si5, Si14 and Si4; Si5 is bonded to Si2, Si3, Si17 and As83; As83 is bonded to H85, H86 and Si5; H84 is bonded to Si2.", "eV": {"r²SCAN+rVV10": -2.64, "HSE06-D3(BJ)": -2.73, "rev-vdW-DF2": -2.4, "RPBE": -1.91}, "agreement": "The slab's 3 methods with dispersion agree on the sign, and span 0.33 eV, or 13% of r²SCAN+rVV10's value. RPBE, without dispersion, has the same sign as r²SCAN+rVV10."}], "rate_constants": {"about": "log₁₀ of rates in s⁻¹ over one saddle at one site, by harmonic transition-state theory. Each takes its method's energies, and r²SCAN+rVV10's quantum vibrations of the atoms that the zero-point terms cover, with those under 50 cm⁻¹ raised to that. The spread is that of the methods with dispersion. It isn't the whole error, since tunnelling, other paths, anharmonic motion and the other atoms' entropy are left out. None is given where a barrier is too low for the theory, or from a molecule that the method binds by under 3kT. They haven't been checked against measurements, and aren't rates of growth or etching.", "tables": [{"of": "From the gas over the saddle. It's for a free site and an ideal gas at 1 Torr, and holds while adsorbed molecules mostly desorb again. None is given where they would mostly fill the site.", "rates": [{"celsius": 400, "log10_per_second": {"r²SCAN+rVV10": null, "CCSD(T) on a cluster": 3.7, "HSE06-D3(BJ)": null, "rev-vdW-DF2": 3.9, "RPBE": 0.3, "ωB97M-V on a cluster": 3.4}}, {"celsius": 600, "log10_per_second": {"r²SCAN+rVV10": 4.4, "CCSD(T) on a cluster": 3.5, "HSE06-D3(BJ)": null, "rev-vdW-DF2": 3.6, "RPBE": 0.9, "ωB97M-V on a cluster": 3.3}}, {"celsius": 800, "log10_per_second": {"r²SCAN+rVV10": 4.1, "CCSD(T) on a cluster": 3.4, "HSE06-D3(BJ)": null, "rev-vdW-DF2": 3.5, "RPBE": 1.3, "ωB97M-V on a cluster": 3.2}}, {"celsius": 1000, "log10_per_second": {"r²SCAN+rVV10": 4.0, "CCSD(T) on a cluster": 3.4, "HSE06-D3(BJ)": 4.5, "rev-vdW-DF2": 3.5, "RPBE": 1.6, "ωB97M-V on a cluster": 3.2}, "spread_in_decades": 1.3}]}, {"of": "From the adsorbed complex over the saddle. The molecule can desorb instead, so this doesn't rank gases by how readily they react.", "rates": [{"celsius": 400, "log10_per_second": {"r²SCAN+rVV10": 10.0, "CCSD(T) on a cluster": 8.8, "HSE06-D3(BJ)": 9.7, "rev-vdW-DF2": 10.2, "RPBE": null, "ωB97M-V on a cluster": 8.2}, "spread_in_decades": 2.0}, {"celsius": 600, "log10_per_second": {"r²SCAN+rVV10": 10.7, "CCSD(T) on a cluster": 9.8, "HSE06-D3(BJ)": 10.5, "rev-vdW-DF2": 10.9, "RPBE": null, "ωB97M-V on a cluster": 9.3}, "spread_in_decades": 1.6}, {"celsius": 800, "log10_per_second": {"r²SCAN+rVV10": 11.2, "CCSD(T) on a cluster": 10.4, "HSE06-D3(BJ)": 11.0, "rev-vdW-DF2": 11.3, "RPBE": null, "ωB97M-V on a cluster": 10.1}, "spread_in_decades": 1.2}, {"celsius": 1000, "log10_per_second": {"r²SCAN+rVV10": 11.5, "CCSD(T) on a cluster": 10.9, "HSE06-D3(BJ)": 11.3, "rev-vdW-DF2": 11.6, "RPBE": null, "ωB97M-V on a cluster": 10.5}, "spread_in_decades": 1.1}]}, {"of": "Backwards from the path's end over the saddle.", "rates": [{"celsius": 400, "log10_per_second": {"r²SCAN+rVV10": -2.8, "CCSD(T) on a cluster": -4.3, "HSE06-D3(BJ)": -2.5, "rev-vdW-DF2": -1.9, "RPBE": -1.7, "ωB97M-V on a cluster": -4.6}, "spread_in_decades": 2.7}, {"celsius": 600, "log10_per_second": {"r²SCAN+rVV10": 0.9, "CCSD(T) on a cluster": -0.2, "HSE06-D3(BJ)": 1.2, "rev-vdW-DF2": 1.7, "RPBE": 1.7, "ωB97M-V on a cluster": -0.4}, "spread_in_decades": 2.1}, {"celsius": 800, "log10_per_second": {"r²SCAN+rVV10": 3.3, "CCSD(T) on a cluster": 2.3, "HSE06-D3(BJ)": 3.5, "rev-vdW-DF2": 3.9, "RPBE": 3.9, "ωB97M-V on a cluster": 2.2}, "spread_in_decades": 1.7}, {"celsius": 1000, "log10_per_second": {"r²SCAN+rVV10": 4.9, "CCSD(T) on a cluster": 4.1, "HSE06-D3(BJ)": 5.1, "rev-vdW-DF2": 5.4, "RPBE": 5.4, "ωB97M-V on a cluster": 3.9}, "spread_in_decades": 1.5}]}]}, "states": {"about": "All of these are r²SCAN+rVV10's, unless a key names another method. An atom's number is its place in the cell, and a bonded neighbour is any atom within about 1.3 times the sum of the covalent radii, which at a saddle can be a mere contact. Energies count from the surface before the step, with any arriving gas far away. An imaginary wavenumber is from DFT's curvature along a direction that the optimiser's model gave, so its size is a lower limit. Stiff vibrations are the harmonic ones above 1300 cm⁻¹, of the atoms around the reacting bonds alone. Bader's charges are left out where their basins were doubtful, and on a slab with covalent bonds between like atoms, where their signs can mislead. Löwdin's are on another scale, and are too positive by the electrons that their orbitals miss, as their mean shows. A slab's gap and edges are those of the whole thin slab at its k-points, surface states and underside included, so they aren't the material's own. Those points omit Γ, so they can overstate even the slab's gap, and serve only to compare states. Where a molecule has no bound empty level, its LUMO is a state of its box. The dipole is the whole cell's, and is positive where its positive end is on top.", "in_order": [{"state": "the surface before the step", "is": "a minimum", "stiff_vibrations_per_cm": [2136, 2160], "bonded_neighbours_Å": {"Si2": "Si5 2.28, Si4 2.37, Si14 2.41", "Si5": "Si2 2.28, Si17 2.32, Si3 2.34"}, "loewdin_charges_e": {"Si2": -0.14, "Si5": 0.22, "mean of all atoms": 0.04}, "gap_eV": {"r²SCAN+rVV10": 1.0, "HSE06-D3(BJ)": 1.41}, "band_edges_from_the_vacuum_eV": {"r²SCAN+rVV10": {"highest_filled": -5.14, "lowest_empty": -4.15}, "HSE06-D3(BJ)": {"highest_filled": -5.35, "lowest_empty": -3.94}}, "dipole_e_Å": -0.07}, {"state": "the arriving gas", "is": "a molecule of AsH₃", "lengths_Å": {"As83–H84": 1.52}, "stiff_vibrations_per_cm": [2189, 2204, 2204], "bonded_neighbours_Å": {"As83": "H86 1.52, H85 1.52, H84 1.52", "H84": "As83 1.52"}, "loewdin_charges_e": {"As83": 0.09, "H84": 0.03, "mean of all atoms": 0.04}, "homo_lumo_gap_eV": {"r²SCAN+rVV10": 6.79, "HSE06-D3(BJ)": 6.85}}, {"state": "the adsorbed complex", "is": "a minimum off the path, the lowest that was found with the gas whole, which may lie at another site", "energy_eV": -0.83, "lengths_Å": {"As83–H84": 1.5, "As83–Si5": 2.44, "As83–Si2": 3.48}, "stiff_vibrations_per_cm": [2098, 2133, 2214, 2269, 2283], "bonded_neighbours_Å": {"Si2": "Si5 2.34, Si14 2.37, Si4 2.37", "Si5": "Si2 2.34, Si17 2.35, Si3 2.36, As83 2.44", "As83": "H84 1.50, H86 1.50, H85 1.50, Si5 2.44", "H84": "As83 1.50"}, "loewdin_charges_e": {"Si2": -0.25, "Si5": 0.14, "As83": 0.42, "H84": 0.07, "mean of all atoms": 0.04}, "gap_eV": {"r²SCAN+rVV10": 1.74, "HSE06-D3(BJ)": 2.15}, "dipole_e_Å": 0.4}, {"state": "the path's start", "is": "a minimum", "energy_eV": -0.8, "lengths_Å": {"As83–Si5": 2.44, "H84–Si2": 3.6, "As83–H84": 1.5}}, {"state": "the saddle", "is": "a saddle", "energy_eV": -0.35, "lengths_Å": {"As83–Si5": 2.39, "H84–Si2": 2.12, "As83–H84": 1.66}, "angles_deg": {"H84–As83–Si5": 81, "As83–H84–Si2": 114}, "imaginary_wavenumber_per_cm": 823, "stiff_vibrations_per_cm": [1398, 2111, 2130, 2144, 2251], "bonded_neighbours_Å": {"Si2": "Si5 2.35, Si14 2.36, Si4 2.37", "Si5": "Si17 2.32, Si3 2.35, Si2 2.35, As83 2.39", "As83": "H86 1.50, H85 1.51, H84 1.66, Si5 2.39", "H84": "As83 1.66"}, "loewdin_charges_e": {"Si2": -0.2, "Si5": 0.11, "As83": 0.3, "H84": 0.06, "mean of all atoms": 0.04}, "gap_eV": {"r²SCAN+rVV10": 1.83, "HSE06-D3(BJ)": 2.23}, "dipole_e_Å": 0.3}, {"state": "the path's end", "is": "a minimum", "energy_eV": -2.57, "lengths_Å": {"As83–Si5": 2.39, "H84–Si2": 1.5, "As83–H84": 3.77}, "stiff_vibrations_per_cm": [2140, 2146, 2147, 2170, 2208], "bonded_neighbours_Å": {"Si2": "H84 1.50, Si5 2.34, Si14 2.34, Si4 2.35", "Si5": "Si2 2.34, Si3 2.34, Si17 2.36, As83 2.39", "As83": "H85 1.51, H86 1.52, Si5 2.39", "H84": "Si2 1.50"}, "loewdin_charges_e": {"Si2": 0.14, "Si5": 0.1, "As83": 0.03, "H84": -0.05, "mean of all atoms": 0.04}, "gap_eV": {"r²SCAN+rVV10": 2.05, "HSE06-D3(BJ)": 2.49}, "dipole_e_Å": -0.04}]}, "structures": {"about": "Positions in Å of the reacting groups and the atoms that hold them, with the vacuum along +z. The slab is periodic in its plane, so two bonded atoms may be printed a cell apart. The minima and saddles are r²SCAN+rVV10's.", "the path's start": "Si2 3.80 1.10 15.18; Si3 7.69 1.34 14.82; Si4 2.02 2.64 14.87; Si5 5.63 2.47 14.66; Si14 3.84 0.06 13.05; Si17 5.76 4.10 12.97; As83 5.91 3.54 16.84; H84 5.71 2.49 17.90; H85 7.24 4.11 17.25; H86 4.99 4.62 17.33", "the saddle": "Si2 3.85 1.19 15.07; Si3 7.70 1.35 14.83; Si4 2.01 2.66 14.87; Si5 5.71 2.58 14.66; Si14 3.83 0.01 13.03; Si17 5.77 4.15 12.94; As83 5.47 3.16 16.96; H84 4.61 1.75 16.97; H85 6.65 3.50 17.86; H86 4.54 4.29 17.28", "the path's end": "Si2 3.84 1.34 14.86; Si3 7.69 1.34 14.86; Si4 1.93 2.70 14.87; Si5 5.76 2.67 14.92; Si14 3.84 -0.02 12.95; Si17 5.76 4.08 13.02; As83 5.74 3.55 17.14; H84 3.83 0.47 16.08; H85 6.04 4.98 16.76; H86 4.24 3.82 17.11"}, "run_times": ["relaxations with the learned potential PET-MAD and D3(BJ) (82 atoms): 29 s on 8 vCPUs (AMD EPYC).", "search for the step's paths with the learned potential PET-MAD and D3(BJ) (86 atoms): 658 s on 16 vCPUs (AMD EPYC).", "r²SCAN+rVV10 relaxation in our DFT code, with the learned potential PET-MAD choosing the steps, 7 runs (82 to 86 atoms): 33 to 79 s each on 16 vCPUs (AMD EPYC).", "r²SCAN+rVV10 single point in our DFT code, with a search for lower electronic states, 10 runs (82 to 86 atoms): 47 to 110 s each on 16 vCPUs (AMD EPYC, Intel Xeon, Intel Xeon Platinum 8488C).", "r²SCAN+rVV10 relaxation of a molecule in our DFT code, with the learned potential PET-MAD choosing the steps (4 atoms): 14 s on 8 vCPUs (AMD EPYC).", "r²SCAN+rVV10 single point of a molecule in our DFT code, with a search for lower electronic states (4 atoms): 15 s on 8 vCPUs (AMD EPYC).", "r²SCAN+rVV10 search for saddles and their ends in our DFT code, with the learned potential PET-MAD choosing the steps (86 atoms): 628 s on 16 vCPUs (AMD EPYC).", "search for the lowest product with the learned potential PET-MAD and D3(BJ) (86 atoms): 213 s on 16 vCPUs (AMD EPYC).", "rev-vdW-DF2 single point in our DFT code, with a search for lower electronic states, 2 runs (82 to 86 atoms): 43 to 60 s each on 16 vCPUs (AMD EPYC).", "RPBE single point in our DFT code, with a search for lower electronic states, 2 runs (82 to 86 atoms): 32 to 64 s each on 16 vCPUs (AMD EPYC, AMD EPYC 9755).", "HSE06-D3(BJ) single point in our DFT code, with a search for lower electronic states (86 atoms): 17 s on one H100.", "ωB97M-V single point in our DFT code, with a search for lower electronic states (86 atoms): 39 s on one H100.", "rev-vdW-DF2 single point of a molecule in our DFT code, with a search for lower electronic states (4 atoms): 11 s on 8 vCPUs (AMD EPYC).", "RPBE single point of a molecule in our DFT code, with a search for lower electronic states (4 atoms): 7 s on 8 vCPUs (AMD EPYC).", "HSE06-D3(BJ) single point of a molecule in our DFT code, with a search for lower electronic states (4 atoms): 12 s on 8 vCPUs (AMD EPYC).", "HSE06-D3(BJ) single point in our DFT code, with a search for lower electronic states (82 atoms): 18 s on one H200.", "rev-vdW-DF2 single points on 3 structures in our DFT code, with a search for lower electronic states (86 atoms): 108 s on 16 vCPUs (AMD EPYC).", "RPBE single points on 3 structures in our DFT code, with a search for lower electronic states (86 atoms): 81 s on 16 vCPUs (AMD EPYC).", "HSE06-D3(BJ) single points on 3 structures in our DFT code, with a search for lower electronic states (86 atoms): 53 s on one H200.", "r²SCAN+rVV10 force constants by finite differences in our DFT code, 4 runs (82 to 86 atoms): 259 to 448 s each on 16 vCPUs (AMD EPYC).", "r²SCAN+rVV10 force constants by finite differences in our DFT code (4 atoms): 38 s on 8 vCPUs (AMD EPYC).", "single points of a molecule or a capped cluster in HSE06-D3(BJ), ωB97M-V, r²SCAN+rVV10, in a triple-zeta basis, in our DFT code, 5 runs (4 to 22 atoms): 3 to 30 s each on 8 vCPUs (AMD EPYC).", "CCSD(T) of a molecule or a capped cluster in a triple-zeta basis, with MP2 in a quadruple-zeta one, in our DFT code, 4 runs (18 to 22 atoms): 45 to 140 s each on 16 vCPUs (AMD EPYC).", "CCSD(T) of a molecule or a capped cluster in a triple-zeta basis, with MP2 in a quadruple-zeta one, in our DFT code (4 atoms): 5 s on 8 vCPUs (AMD EPYC)."]}